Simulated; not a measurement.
{"reaction": "As(iPr)3 → AsH(iPr)2 + propene", "what": "β-Hydride elimination from iPr in triisopropylarsine, in the gas", "ligands": {"iPr": "isopropyl"}, "about": "Each species is calculated as one uncharged molecule in vacuum, in its lowest form found, whatever its form in a real solid, liquid or vapour. Molecules are chosen to fill series, and some have never been made.", "series": ["β-Hydride elimination from iPr in M(iPr)3, in the gas", "β-Hydride elimination from X in AsX3, in the gas"], "method": {"program": "The DFT code, in Gaussian basis sets, with all electrons and scalar relativity (X2C).", "structures": "Shapes, conformers and spins were searched with the learned potential OrbMol-v2. The lowest few of each spin were then relaxed in PBE0-D3(BJ), which also gave the harmonic vibrations. That used x2c-TZVPPall on C and H, and the energies' basis on other atoms.", "energies": "Single points on those structures, each with a search for lower electronic states, in x2c-TZVPPall (quadruple zeta from K on) with added diffuse functions, and with no counterpoise correction. Open shells are unrestricted, and so is a singlet where that lowers it. Each species has the spin that is lowest in ωB97M-V, which is the main method. ωB97M(2) is a double hybrid.", "CCSD(T)": "On restricted Hartree–Fock orbitals, in x2c-TZVPPall, plus MP2's change on going to x2c-QZVPPall with added diffuse functions. Hf to Hg instead have cc-pwCVTZ-PP and cc-pwCVQZ-PP, with core potentials. The valence is correlated, with any shells just under it, and the rest is frozen. It isn't extrapolated to a complete basis.", "thermal_terms": "An ideal gas at 1 bar, of rigid rotors with PBE0-D3(BJ)'s unscaled harmonic vibrations. The entropy of modes under about 100 cm⁻¹ is damped by Grimme's formula. Only one conformer counts, so entropies and free energies of floppy molecules are rough. All the methods share these terms, and the spin–orbit shift.", "charges_and_bond_orders": "Intrinsic charges and spin populations come from the DFT code's own form of intrinsic atomic orbitals, and bond orders are Wiberg–Mayer indices in similar orbitals.", "spin_orbit_coupling": "Only degenerate radicals' first-order lowering is counted, from their PBE0 orbitals, or for a free atom from the DFT code's built-in PBE atom."}, "check_against_measurements": "This kind of step is unchecked, as the check had no such case. On 16 measured enthalpies of reductive elimination (of H2, CH4, SiH4 or a halogen, mostly from groups 13 and 14), ωB97M-V is off by a mean of 11 kJ/mol (3.7%), and passes the marks that were set beforehand.", "check_of_the_search": "Of 139 random reactions that were searched again, with 2.5 times the effort and other random starts, 0 of 263 species and 2 of 32 saddles came out over 4 kJ/mol lower. The largest fall in a barrier was 41 kJ/mol (13%). The reaction enthalpies moved by a mean of 0.1 kJ/mol (0.04%). That leaves out 1 whose repeat hadn't ended.", "products_less_reactants": {"enthalpy_at_298_K_kJ_per_mol": {"ωB97M-V": 88.4, "PBE0-D3(BJ)": 97.4, "r²SCAN-D4": 87.7, "ωB97M(2)": 91.4, "CCSD(T)": 89.0}, "agreement": "The 5 values agree on its sign. They span 10 kJ/mol, or 11% of ωB97M-V's.", "its_parts_kJ_per_mol": {"ωB97M-V electronic energy": 104.0, "spin–orbit shift": 0.0, "PBE0-D3(BJ) zero-point energy": -17.4, "heating to 298 K": 1.8}, "PBE0-D3(BJ)_entropy_at_298_K_J_per_mol_K": 187, "ωB97M-V_Gibbs_energy_at_1_bar_kJ_per_mol": {"298 K": 33, "500 K": -6, "700 K": -43}, "D3(BJ)_dispersion's_part_of_PBE0's_value_kJ_per_mol": 21.8}, "barrier": {"path": "One step, in the reactant's spin, in which a hydrogen moves from the ligand's β carbon to the centre, through a four-membered ring. No other mechanism was searched, and one may be faster.", "search": "This one came from the shape of the saddle of a close homologue, and was refined in PBE0-D3(BJ). It was followed downhill to both sides in PBE0-D3(BJ) too.", "check_against_measurements": "This reaction counts as unchecked, as the check had too few cases like it. A check on 9 measured activation energies (of β-hydride elimination from alkyls of B, Al and Ga, and of the decay of SiH4, Si2H6 and GeH4) missed its marks, as only 5 gave a saddle in PBE0. With ωB97M-V added for such saddles, 9 of the same cases give one, and ωB97M-V is off by a mean of 10 kJ/mol (6.3%), and most on Si2H6, whose saddle lies under its products. Its changes between like molecules are 83% off, and too few are clear for a verdict.", "from_the_separate_reactants_to_the_saddle_without_tunnelling": {"enthalpy_at_298_K_kJ_per_mol": {"ωB97M-V": 277.4, "PBE0-D3(BJ)": 250.9, "r²SCAN-D4": 232.2, "ωB97M(2)": 274.9, "CCSD(T)": 257.7}, "agreement": "The 5 values agree on its sign. They span 45 kJ/mol, or 16% of ωB97M-V's.", "its_parts_kJ_per_mol": {"ωB97M-V electronic energy": 296.7, "spin–orbit shift": 0.0, "PBE0-D3(BJ) zero-point energy": -20.4, "heating to 298 K": 1.1}, "PBE0-D3(BJ)_entropy_at_298_K_J_per_mol_K": 12, "ωB97M-V_Gibbs_energy_at_1_bar_kJ_per_mol": {"298 K": 274, "500 K": 272, "700 K": 271}, "D3(BJ)_dispersion's_part_of_PBE0's_value_kJ_per_mol": 5.4}, "saddle_in_PBE0-D3(BJ)": {"imaginary_wavenumber_cm⁻¹": 826, "breaking": [{"bond": "C–H", "length_Å": 1.314, "order": 0.51}, {"bond": "As–C", "length_Å": 2.756, "order": 0.54}], "forming": [{"bond": "As–H", "length_Å": 1.842, "order": 0.46}], "moving_hydrogen's_intrinsic_charge_e": 0.11, "centre's_intrinsic_charge_e": 0.27, "atoms_Å": "As 0.000 0.000 0.000; C -2.154 -1.432 -1.399; C -1.557 -0.039 -1.257; C -2.620 0.997 -0.937; H -2.930 -1.437 -2.172; H -1.398 -2.168 -1.676; H -2.619 -1.773 -0.473; H -1.097 0.226 -2.212; H -3.145 0.761 -0.009; H -3.373 1.029 -1.732; H -2.197 1.999 -0.838; C 0.093 0.595 2.781; C -0.965 0.248 1.746; C -1.773 -0.968 2.172; H 0.804 -0.228 2.907; H -0.361 0.788 3.758; H 0.665 1.480 2.496; H -1.635 1.104 1.620; H -2.148 -0.843 3.194; H -2.634 -1.139 1.527; H -1.162 -1.875 2.161; C 1.479 0.554 -2.321; C 1.498 -0.838 -2.156; C 2.666 -1.556 -1.581; H 0.889 1.026 -1.245; H 0.849 0.962 -3.106; H 2.432 1.070 -2.207; H 0.720 -1.433 -2.619; H 3.406 -1.772 -2.364; H 3.168 -0.949 -0.824; H 2.384 -2.505 -1.127"}}, "rates": {"method": "Transition-state theory for this one path, with no tunnelling or recrossing. It's capped where the step or its reverse would outrun the collisions of hard spheres 5 Å across. It's the forward rate alone, in the high-pressure limit, so a small molecule at a reactor's pressure can be far slower, and a surface far faster. The rates aren't checked against measurements, and an error of 10 kJ/mol changes one 8-fold at 300 °C. The methods share their entropies, whose error can be tenfold too, and isn't in the spread.", "200 °C": {"log10_of_the_rate_per_s": {"ωB97M-V": -17.1, "PBE0-D3(BJ)": -14.2, "r²SCAN-D4": -12.1, "ωB97M(2)": -16.8, "CCSD(T)": -14.9}, "spread_across_methods_in_powers_of_ten": 5.0, "in_ωB97M-V": {"set_by": "the saddle", "ΔH_kJ_per_mol": 278, "log10_of_the_prefactor_of_exp(−ΔH/RT)_per_s": 13.6}}, "300 °C": {"log10_of_the_rate_per_s": {"ωB97M-V": -11.7, "PBE0-D3(BJ)": -9.3, "r²SCAN-D4": -7.6, "ωB97M(2)": -11.5, "CCSD(T)": -9.9}, "spread_across_methods_in_powers_of_ten": 4.1, "in_ωB97M-V": {"set_by": "the saddle", "ΔH_kJ_per_mol": 278, "log10_of_the_prefactor_of_exp(−ΔH/RT)_per_s": 13.6}}, "400 °C": {"log10_of_the_rate_per_s": {"ωB97M-V": -7.9, "PBE0-D3(BJ)": -5.8, "r²SCAN-D4": -4.4, "ωB97M(2)": -7.7, "CCSD(T)": -6.4}, "spread_across_methods_in_powers_of_ten": 3.5, "in_ωB97M-V": {"set_by": "the saddle", "ΔH_kJ_per_mol": 278, "log10_of_the_prefactor_of_exp(−ΔH/RT)_per_s": 13.7}}}, "species": [{"species": "As(iPr)3", "name": "triisopropylarsine", "formula": "C9H21As", "spin": "singlet", "starts_relaxed": {"by the learned potential": 32, "by DFT, until clearly higher": 2}, "in_PBE0-D3(BJ)": {"bonds_to_the_centre": [{"ligand": "iPr", "count": 1, "distances_Å": {"As–C": 2.002}, "bond_order": 0.93, "relaxed_force_constant_N_per_m": 209, "ligand's_intrinsic_charge_e": -0.15}, {"ligand": "iPr", "count": 2, "distances_Å": {"As–C": 1.991}, "bond_order": 0.93, "relaxed_force_constant_N_per_m": 217, "ligand's_intrinsic_charge_e": -0.15}], "angles_degrees": {"C–As–C": [100, 102]}, "centre's_charge_e": {"intrinsic": 0.45, "Bader": 0.8}, "dipole_moment_D": 1.17, "highest_filled_level_eV": -6.17, "orbital_gap_eV": 5.97, "zero_point_energy_kJ_per_mol": 740.6, "entropy_at_298_K_J_per_mol_K": 497, "strongest_harmonic_infrared_bands_[cm⁻¹,km/mol]": [[1499, 34], [3031, 244], [3097, 128], [3102, 40], [3121, 108]], "atoms_Å": "As 0.000 0.000 0.000; C -2.587 -0.338 1.492; C -1.175 -0.880 1.360; C -0.458 -0.872 2.702; H -3.151 -0.933 2.217; H -2.589 0.692 1.855; H -3.136 -0.358 0.551; H -1.230 -1.915 1.007; H -0.339 0.146 3.081; H -1.026 -1.435 3.450; H 0.538 -1.311 2.631; C 0.133 -2.391 -1.572; C -0.524 -1.021 -1.627; C -2.011 -1.126 -1.904; H 1.212 -2.316 -1.421; H -0.041 -2.941 -2.502; H -0.275 -2.998 -0.760; H -0.051 -0.449 -2.431; H -2.187 -1.620 -2.866; H -2.498 -0.150 -1.942; H -2.514 -1.724 -1.141; C -0.657 2.656 0.829; C -0.956 1.709 -0.322; C -0.518 2.307 -1.647; H -1.174 3.611 0.690; H 0.414 2.865 0.891; H -0.967 2.250 1.794; H -2.029 1.505 -0.354; H 0.569 2.425 -1.688; H -0.959 3.300 -1.783; H -0.820 1.694 -2.498"}}, {"species": "AsH(iPr)2", "name": "diisopropylarsine", "formula": "C6H15As", "spin": "singlet", "starts_relaxed": {"by the learned potential": 32, "by DFT, until clearly higher": 3}, "in_PBE0-D3(BJ)": {"bonds_to_the_centre": [{"ligand": "H", "count": 1, "distances_Å": {"As–H": 1.526}, "bond_order": 0.96, "relaxed_force_constant_N_per_m": 270, "ligand's_intrinsic_charge_e": -0.05}, {"ligand": "iPr", "count": 2, "distances_Å": {"As–C": 1.987}, "bond_order": 0.94, "relaxed_force_constant_N_per_m": 221, "ligand's_intrinsic_charge_e": -0.13}], "angles_degrees": {"C–As–C": [101], "C–As–H": [95]}, "centre's_charge_e": {"intrinsic": 0.32, "Bader": 0.79}, "dipole_moment_D": 1.23, "highest_filled_level_eV": -6.6, "orbital_gap_eV": 6.36, "zero_point_energy_kJ_per_mol": 513.8, "entropy_at_298_K_J_per_mol_K": 420, "strongest_harmonic_infrared_bands_[cm⁻¹,km/mol]": [[1496, 36], [2150, 112], [3030, 146], [3099, 94], [3116, 73]], "atoms_Å": "As 0.000 0.000 0.000; H 0.249 1.487 0.234; C -0.153 0.716 -2.752; C -1.090 0.280 -1.637; C -2.249 1.243 -1.471; H -0.690 0.791 -3.702; H 0.673 0.015 -2.889; H 0.275 1.699 -2.539; H -1.477 -0.716 -1.875; H -1.892 2.232 -1.173; H -2.966 0.906 -0.722; H -2.791 1.358 -2.415; C -2.182 -1.461 1.159; C -1.411 -0.173 1.385; C -0.755 -0.140 2.755; H -2.935 -1.604 1.940; H -1.515 -2.328 1.184; H -2.699 -1.467 0.197; H -2.084 0.680 1.289; H -0.215 0.794 2.924; H -0.044 -0.962 2.872; H -1.506 -0.239 3.545"}}, {"species": "propene", "name": "propene", "formula": "C3H6", "smiles": "C=CC", "spin": "singlet"}], "run_times": ["search over shapes, conformers and spins, with the learned potential OrbMol-v2, 3 runs (9 to 31 atoms): 18 to 207 s each on 4 vCPUs (AMD EPYC).", "PBE0-D3(BJ) relaxations and vibrations, in the DFT code (31 atoms): 246 s on 16 vCPUs (AMD EPYC).", "single points in four functionals, with PBE0's charges and bond orders, in the DFT code, 2 runs (31 atoms): 162 to 488 s each on 16 vCPUs (AMD EPYC, Intel Xeon).", "PBE0-D3(BJ) relaxations and vibrations, in the DFT code (22 atoms): 228 s on 8 vCPUs (AMD EPYC).", "single points in four functionals, with PBE0's charges and bond orders, in the DFT code (22 atoms): 108 s on 8 vCPUs (AMD EPYC).", "PBE0-D3(BJ) relaxations and vibrations, in the DFT code (9 atoms): 12 s on 4 vCPUs (AMD EPYC).", "single points in four functionals, with PBE0's charges and bond orders, in the DFT code (9 atoms): 27 s on 4 vCPUs (AMD EPYC).", "CCSD(T) in a triple-zeta basis, and MP2 in a quadruple-zeta one, in the DFT code (31 atoms): 47 s on one H200.", "CCSD(T) in a triple-zeta basis, and MP2 in a quadruple-zeta one, in the DFT code (22 atoms): 212 s on 32 vCPUs (AMD EPYC).", "CCSD(T) in a triple-zeta basis, and MP2 in a quadruple-zeta one, in the DFT code (9 atoms): 7 s on 8 vCPUs (AMD EPYC).", "search for the saddle point, with the learned potential OrbMol-v2, 2 runs (31 atoms): 1,471 to 1,875 s each on 4 vCPUs (AMD EPYC).", "PBE0-D3(BJ) saddle search and vibrations, in the DFT code (31 atoms): 454 s on 16 vCPUs (AMD EPYC).", "CCSD(T) in a triple-zeta basis, and MP2 in a quadruple-zeta one, in the DFT code (31 atoms): 53 s on one H100."]}